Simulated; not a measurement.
{"formula": "LaTi2Co2", "space_group": "I4/mmm", "property": "electric field gradients and quadrupole couplings", "method": {"name": "r²SCAN", "program": "dft", "known_error": "In our tests on 74 crystals, 83 quadrupole couplings of various elements lay typically 10% from the measured ones, and within 25% four times in five, though small ones can be far off."}, "notes": ["The gradients are for atoms at rest. Vzz is the tensor's principal value of largest size. A coupling is the size of eQVzz/h, for the isotope's tabulated quadrupole moment Q (Stone, IAEA, INDC(NDS)-0833, 2021).", "The remaining notes are on the crystal's structure and ground state.", "r²SCAN puts the magnetic metals Cr, Fe and Co too low in energy beside many of their compounds, so one that has been made can seem unstable, most of all where that element is among its competing phases."], "caution": "Some of these results are doubtful; see the notes after them.", "structure": {"cell": {"a": 4.191, "c": 10.03}, "sites": [["La", "2a", 0, 0, 0], ["Ti", "4d", 0, 0.5, 0.25], ["Co", "4e", 0, 0, 0.379]], "relaxed_in": "r²SCAN", "starting_structure": "a calculated one from the Alexandria database"}, "values": {"sites": {"La": {"Vzz_1e21_V_per_m2": 8.42, "asymmetry": 0.0, "isotope": "139La", "quadrupole_coupling_size_MHz": 41.9, "highest_NQR_line_MHz": 8.99}, "Ti": {"Vzz_1e21_V_per_m2": 5.11, "asymmetry": 0.0, "isotope": "49Ti", "quadrupole_coupling_size_MHz": 30.5, "highest_NQR_line_MHz": 6.54}, "Co": {"Vzz_1e21_V_per_m2": -3.61, "asymmetry": 0.0, "Vzz_axis": "along c (towards a neighbouring Co)", "isotope": "59Co", "quadrupole_coupling_size_MHz": 36.7, "highest_NQR_line_MHz": 7.87}}}, "ground_state": {"method": "r²SCAN", "program": "dft", "energy_above_hull_meV_per_atom": 238, "magnetic_order": "none"}, "notes_on_the_results": {"notes": ["By Löwdin's projections, Co's d orbitals hold 7.94 electrons, and dxy + dx²−y² − (dxz + dyz)/2 − dz² is 0.00, with z along the axis of Vzz. These counts move charge from anions to cations, so they compare only between sites with like neighbours, and to about 0.03 electron. A positive imbalance makes Vzz more positive, but uneven p orbitals, which aren't counted, often outweigh it.", "At La and Ti, a coarser mesh of k-points may change the gradient by up to a quarter, or by 0.04 × 10²¹ V/m² where it is small."]}, "run_times": {"this_property": ["r²SCAN single point with electric field gradients, 2 runs (5 atoms): 15 s (2,025 k-points) and 20 s (4,608 k-points) on 4 vCPUs (AMD EPYC).", "r²SCAN single point (5 atoms, 972 k-points): 8 s on 4 vCPUs (AMD EPYC).", "Together these used 2.9 vCPU-minutes."]}}